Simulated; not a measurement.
{"formula": "FrCoTaO2F4", "space_group": "C2", "property": "electric field gradients and quadrupole couplings", "method": {"name": "r²SCAN+U (U = 2.3 eV on Co)", "program": "dft", "known_error": "In our tests on 74 crystals, none a known magnet or with a U, 83 quadrupole couplings lay typically 10% from the measured ones, but small ones can be far off, and in four salts with nearly degenerate d orbitals Fe's Mössbauer splittings were mostly 1.6 to 3 times too large."}, "notes": ["The gradients are for atoms at rest. Vzz is the tensor's principal value of largest size. A coupling is the size of eQVzz/h, for the isotope's tabulated quadrupole moment Q (Stone, IAEA, INDC(NDS)-0833, 2021). A site's number counts its element's sites in the structure's order.", "Spin–orbit coupling is left out, which can move the gradients at and beside Ta. In our tests it moved some heavy elements' by next to nothing, and Bi's in Bi₂Se₃ by over half.", "We haven't compared a gradient at Fr1 and Fr2 with measurement, so the known error doesn't cover it.", "The gradients are those of the magnetic state, whose order, uneven filling of the orbitals or slight distortion can give a site a gradient or an asymmetry that the structure's symmetry forbids. Where it makes a site's atoms differ, the largest is given. An NQR line leaves out the hyperfine field of that order, which would split it.", "The remaining notes are on the crystal's structure and ground state.", "Nearly all the compounds of Fr from which the hull is built are copies of like elements' compounds, so a missing competing phase is likelier than usual.", "In our tests on five chlorides and bromides, the gap in r²SCAN with a U was up to 1.5 eV too narrow. We have tested no fluoride, whose gap may be several eV too narrow.", "r²SCAN+U can choose the wrong magnetic order, or give one to a crystal that really has none."], "caution": "Some of these results are doubtful; see the notes after them.", "structure": {"cell": {"a": 10.497, "b": 10.764, "c": 7.429, "beta": 134.69}, "sites": [["Fr", "2a", 0, 0, 0], ["Fr", "2b", 0, 0.247, 0.5], ["Co", "4c", 0.2486, 0.3831, 0.2509], ["Ta", "4c", 0.016, 0.6241, 0.2593], ["O", "2a", 0, 0.6913, 0], ["O", "2b", 0, 0.5943, 0.5], ["O", "4c", 0.1755, 0.5039, 0.3684], ["F", "2a", 0, 0.3083, 0], ["F", "2b", 0, 0.9501, 0.5], ["F", "4c", 0.1804, 0.7633, 0.8817], ["F", "4c", 0.1965, 0.7543, 0.4897], ["F", "4c", 0.1989, 0.5192, 0.9958]], "relaxed_in": "r²SCAN+U (U = 2.3 eV on Co)", "starting_structure": "a guess, made by putting other elements into another crystal's structure, with its cell estimated from like compounds, by learned potentials and a fit to DFT's volumes"}, "values": {"sites": {"Fr1": {"Vzz_1e21_V_per_m2": -2.97, "asymmetry": 0.38}, "Fr2": {"Vzz_1e21_V_per_m2": -5.27, "asymmetry": 0.85}, "Co": {"Vzz_1e21_V_per_m2": 8.37, "asymmetry": 0.88, "Vzz_axis": "at 57° to its shortest bond (to O)", "isotope": "59Co", "quadrupole_coupling_size_MHz": 85.1, "highest_NQR_line_MHz": 16.7}, "Ta": {"Vzz_1e21_V_per_m2": 31.8, "asymmetry": 0.78, "isotope": "181Ta", "quadrupole_coupling_size_MHz": 2435, "highest_NQR_line_MHz": 487}, "O1": {"Vzz_1e21_V_per_m2": 1.42, "asymmetry": 0.76, "isotope": "17O", "quadrupole_coupling_size_MHz": 0.88, "highest_NQR_line_MHz": 0.242}, "O2": {"Vzz_1e21_V_per_m2": 1.33, "asymmetry": 0.01, "isotope": "17O", "quadrupole_coupling_size_MHz": 0.824, "highest_NQR_line_MHz": 0.247}, "O3": {"Vzz_1e21_V_per_m2": -2.39, "asymmetry": 0.81, "isotope": "17O", "quadrupole_coupling_size_MHz": 1.48, "highest_NQR_line_MHz": 0.403}, "F1": {"Vzz_1e21_V_per_m2": 7.38, "asymmetry": 0.2}, "F2": {"Vzz_1e21_V_per_m2": 7.79, "asymmetry": 0.17}, "F3": {"Vzz_1e21_V_per_m2": 6.89, "asymmetry": 0.36}, "F4": {"Vzz_1e21_V_per_m2": 7.08, "asymmetry": 0.29}, "F5": {"Vzz_1e21_V_per_m2": 6.51, "asymmetry": 0.35}}}, "ground_state": {"method": "r²SCAN+U", "program": "dft", "energy_above_hull_meV_per_atom": 0, "magnetic_order": "antiferromagnetic"}, "notes_on_the_results": {"notes": ["By Löwdin's projections, Co's d orbitals hold 7.18 electrons, and dxy + dx²−y² − (dxz + dyz)/2 − dz² is +0.31, with z along the axis of Vzz. These counts move charge from anions to cations, so they compare only between sites with like neighbours, and to about 0.03 electron. A positive imbalance makes Vzz more positive, but uneven p orbitals, which aren't counted, often outweigh it.", "Where the asymmetry is near 1, Vzz's sign and axis say little.", "The remaining notes are on the crystal's structure and ground state.", "The electrons with a U may settle in several states, and this is the lowest that a search found in this cell."]}, "run_times": {"this_property": ["r²SCAN+U single point with electric field gradients (36 atoms, 64 k-points, spin-polarised): 1.7 min on 16 vCPUs (Intel Xeon).", "r²SCAN+U single point (36 atoms, 64 k-points, spin-polarised): 2.6 min on 16 vCPUs (Intel Xeon).", "Together these used 70 vCPU-minutes."]}}